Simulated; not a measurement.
{"formula": "MgSe", "space_group": "P6_3mc", "property": "quasiparticle band gap", "method": {"name": "G₀W₀ from r²SCAN, without phonons or spin–orbit coupling, but for the values that name the coupling", "program": "dft", "known_error": "In our tests on 44 semiconductors without heavy atoms, none an oxide, G₀W₀ from r²SCAN missed the measured band gap by 0.15 eV on average, and was more often too wide."}, "notes": ["For the gap with spin–orbit coupling, each band edge is moved as the coupling moves it in r²SCAN.", "Excitons absorb light below this gap: by some tens of meV in a covalent semiconductor, by up to several tenths of an eV in an oxide, and by 1 to 4 eV where molecular ions or separate groups, such as NO₂⁻ or VO₄³⁻, hold them.", "The DFT code gives the quasiparticle levels, and our own scripts extrapolate them in plane waves and k-points and interpolate them onto a denser mesh of k-points.", "The remaining notes are on the crystal's structure and ground state.", "A real form can lie above another if it is made at high pressure or temperature. DFT can also misrank two forms, as r²SCAN puts rutile above anatase, and hcp Co above bcc."], "structure": {"cell": {"a": 4.208, "c": 6.791}, "sites": [["Mg", "2b", "1/3", "2/3", 0], ["Se", "2b", "1/3", "2/3", 0.3787]], "relaxed_in": "r²SCAN+rVV10", "starting_structure": "a calculated one from the Materials Project"}, "values": {"band_gap_eV": 4.62, "gap_type": "direct", "valence_top_at": "Γ", "conduction_bottom_at": "Γ", "least_direct_gap_eV": 4.62, "numerical_error_eV": 0.05, "quasiparticle_weight_at_valence_top": 0.79, "quasiparticle_weight_at_conduction_bottom": 0.83, "gap_between_the_same_states_in_r²SCAN_eV": 3.4, "gap_between_the_same_states_with_bare_exchange_eV": 9.4, "band_gap_with_spin_orbit_eV": 4.52, "least_direct_gap_with_spin_orbit_eV": 4.52}, "measured": ["Measured on MgSe (zinc blende, F-43m): band gap 4.05 eV (300 K).", "Measured on MgSe (zincblende, F-43m): band gap 4.0 eV."], "ground_state": {"method": "r²SCAN+rVV10", "program": "dft", "energy_above_hull_meV_per_atom": 19, "band_gap_eV": 3.33, "magnetic_order": "none"}, "notes_on_the_results": {"notes": ["G₀W₀ starts from r²SCAN without rVV10, whose gap on this structure is 3.40 eV.", "On 100 k-points, with the screening and the empty bands cut off at 100 eV, G₀W₀'s gap is an unconverged 4.47 eV. Extrapolating the mesh, from 32 and 100 points, changes that by −0.01 eV. Extrapolating the basis, by runs with harder PAW files and cutoffs of up to 400 eV on a coarser mesh, and by a remainder that is fitted to higher cutoffs in small cells, changes it by +0.16 eV. The numerical error is about ±0.05 eV, mostly from the basis.", "The remaining notes are on the crystal's structure and ground state.", "The crystal lies 19 meV per atom above another structure of this formula, a measured one (COD 9008673) in space group Fm-3m."]}, "run_times": {"this_property": ["G₀W₀@r²SCAN quasiparticle energies with their ground state, 5 runs (4 atoms): from 9 s (2×2×2 k-mesh, 262 bands, 100 eV screening cutoff) to 3.3 min (100 k-points, 262 bands, 100 eV screening cutoff) on 4 vCPUs, summing to 7.5 min.", "G₀W₀@r²SCAN quasiparticle energies with their ground state (4 atoms, 2×2×2 k-mesh, 1,918 bands, 400 eV screening cutoff): 3.9 min on 16 vCPUs (AMD EPYC).", "r²SCAN+rVV10 single point with band energies, 2 runs (4 atoms, 144 k-points): 8 s (bands at 9 k-points) and 8 s (bands at 1 k-point) on 4 vCPUs.", "r²SCAN single point, 2 runs (4 atoms): 3 s (144 k-points) and 4 s (486 k-points) on 4 vCPUs (AMD EPYC).", "r²SCAN single point with band energies, 3 runs (4 atoms, 144 k-points): from 2 s (bands at 3 k-points) to 5 s (bands at 64 k-points) on 4 vCPUs (AMD EPYC), summing to 11 s.", "r²SCAN+SOC single point with band energies (4 atoms, 144 k-points, with a search for the band edges): 7 s on 16 vCPUs (AMD EPYC).", "Together these used 96 vCPU-minutes."]}}